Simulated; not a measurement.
{"formula": "N2H9InP2O8", "space_group": "Fdd2", "property": "Seebeck coefficient against doping and temperature", "of": {"carriers": "holes"}, "method": {"name": "Boltzmann equation at a constant relaxation time, on HSE06's bands with spin–orbit coupling, as our own script fitted them to its levels and r²SCAN's", "program": "The DFT code and BoltzTraP2 26.3.1", "known_error": "In our only tests with gaps over 1 eV in r²SCAN, on three oxides and TiCoSb, whose gaps reach 2.2 eV, it fell short of all 14 measured coefficients, typically by a third. Our checks add no k-points between the lines that a note describes, so a value can occasionally be off by several times what they show, above all where many bands cross near an edge, as in a supercell."}, "notes": ["Each mass is that of one parabolic band with as many holes and the same conductivity or Seebeck coefficient.", "The values without an axis are for grains of all orientations side by side.", "While one sign of carrier conducts, the coefficient depends on how the relaxation time changes with energy, and not on its length. The second set of values has scattering in proportion to the density of states, which in doped crystals missed measurements by more, nearly always falling short, and sometimes had the wrong sign.", "Doping only moves the Fermi level in the static crystal's bands, which is crude at 10²¹ per cm³. Phonon drag and polarons are left out, and whether the crystal can be so doped or so heated isn't calculated.", "The remaining notes are on the crystal's structure and ground state.", "The gap in r²SCAN is typically 20 to 30% too narrow, by our tests."], "caution": "Some of these results are doubtful; see the notes after them.", "structure": {"cell": {"a": 9.055, "b": 17.662, "c": 9.842}, "sites": [["N", "16b", 0.0759, 0.101, 0], ["H", "8a", 0, 0, 0.7196], ["H", "16b", 0.0233, 0.3743, 0.5242], ["H", "16b", 0.0739, 0.0763, 0.905], ["H", "16b", 0.1606, 0.1395, -0.0059], ["H", "16b", 0.1474, 0.3107, 0.3232], ["In", "8a", 0, 0, 0.3567], ["P", "16b", 0.0339, 0.2989, 0.8758], ["O", "16b", 0.019, 0.1218, 0.3393], ["O", "16b", 0.0775, 0.2522, 0.751], ["O", "16b", 0.0806, 0.0538, 0.7248], ["O", "16b", 0.0905, 0.247, 0.4444]], "relaxed_in": "r²SCAN", "starting_structure": "a calculated one from the Materials Project"}, "values": {"net_doping_per_cm3": [1e+18, 1e+19, 1e+20, 1e+21], "seebeck_coefficient_microvolt_per_K": {"300 K": [788, 589, 390, 186], "600 K": [819, 621, 422, 221], "900 K": [848, 649, 451, 252]}, "seebeck_coefficient_with_scattering_by_density_of_states_microvolt_per_K": {"300 K": [803, 605, 406, 201], "600 K": [824, 625, 426, 224], "900 K": [844, 645, 446, 246]}, "seebeck_coefficient_by_axis_microvolt_per_K": {"a": {"300 K": [783, 585, 386, 179], "600 K": [805, 607, 408, 205], "900 K": [831, 633, 434, 234]}, "b": {"300 K": [null, null, null, null], "600 K": [934, 736, 538, 345], "900 K": [964, 766, 568, 368]}, "c": {"300 K": [792, 593, 394, 191], "600 K": [821, 622, 424, 222], "900 K": [842, 644, 445, 244]}}, "conductivity_over_relaxation_time_1e18_per_ohm_m_s": {"300 K": [0.0024, 0.024, 0.24, 2.3], "600 K": [0.0019, 0.019, 0.18, 1.8], "900 K": [0.0015, 0.015, 0.15, 1.4]}, "conductivity_over_relaxation_time_by_axis_1e18_per_ohm_m_s": {"a": {"300 K": [0.0036, 0.036, 0.35, 3.4], "600 K": [0.0026, 0.026, 0.25, 2.4], "900 K": [0.0019, 0.019, 0.19, 1.8]}, "b": {"300 K": [null, null, null, null], "600 K": [0.00027, 0.0027, 0.027, 0.28], "900 K": [0.00038, 0.0038, 0.038, 0.39]}, "c": {"300 K": [0.0034, 0.034, 0.34, 3.3], "600 K": [0.0027, 0.027, 0.27, 2.6], "900 K": [0.0022, 0.022, 0.22, 2.1]}}, "fermi_level_below_the_valence_band_top_eV": {"300 K": [-0.19, -0.13, -0.07, -0.01], "600 K": [-0.42, -0.3, -0.18, -0.05], "900 K": [-0.66, -0.48, -0.3, -0.11]}, "conductivity_mass_in_electron_masses": {"300 K": [12, 12, 12, 12], "600 K": [15, 15, 15, 16], "900 K": [19, 19, 19, 20]}, "seebeck_mass_in_electron_masses": {"300 K": [9.8, 9.7, 9.6, 8.5], "600 K": [6.2, 6.2, 6.2, 5.7], "900 K": [5.2, 5.2, 5.2, 4.9]}, "highest_power_factor_over_relaxation_time_1e10_W_per_m_K2_s": {"300 K": 8.0, "600 K": 8.6, "900 K": 8.9}, "doping_at_that_power_factor_per_cm3": {"300 K": 9e+20, "600 K": 1e+21, "900 K": 1e+21}, "seebeck_coefficient_at_that_power_factor_microvolt_per_K": {"300 K": 193, "600 K": 221, "900 K": 252}, "gap_of_these_bands_eV": 5.97}, "ground_state": {"method": "r²SCAN", "program": "dft", "energy_above_hull_meV_per_atom": 0, "magnetic_order": "none"}, "notes_on_the_results": {"notes": ["The holes are so heavy that they may hop rather than move in bands, which the calculation assumes.", "The bands are r²SCAN's, corrected by a fit to HSE06's own levels at 34 k-points. Near the edges the fit misses a point that is left out of it by about 2 meV, on average.", "The bands have a gap of 5.97 eV, against a gap of 4.78 eV in r²SCAN with spin–orbit coupling.", "Within 0.3 eV of their top, the valence bands have maxima at Γ (one valley), at the zone-boundary point k = (0, 1, 0) (one valley, 0.02 eV lower), at the zone-boundary point k = (1, 0, 0) (one valley, 0.11 eV lower), at the zone-boundary point k = (1, 0, 0) (one valley, 0.17 eV lower) and further off at other points. Here k is in the reciprocal axes of the conventional cell. Valleys with a barrier of under 15 meV between them count as one. Where two bands cross, the interpolation can make the crossing look like a valley.", "The sums count the calculated bands' states within 1.2 eV of the band edges, with BoltzTraP2's limit on the Fermi function's argument (fd._FD_XMAX) set to 60. For the second set, our script finds the mean squared velocity at each energy in bins of 0.005 meV, on up to eight randomly shifted k-meshes.", "BoltzTraP2 interpolated the bands from 195 k-points that symmetry leaves distinct, and misses further points near the edges by about 1 meV. The crystal's lattice planes lie up to 8.8 Å apart, so each k-point near a band edge was put on a line of 12 across the zone, at right angles to those planes. As a check, the sums were repeated with lines of half as many, and with a Fourier series that is smoother from one line to the next, each time with other random shifts. That changes the given tables of Seebeck coefficients and conductivities by 4% or less, with a coefficient's size taken as at least 86 μV/K and at most 500. Any that it changes by over 5%, or doesn't give, is null, as is an axis's coefficient wherever its conductivity is. So is any mass or power factor that rests on one, or itself changes by over 10%, or whose best doping isn't settled.", "The highest power factor is sought among the dopings of 10¹⁷ to 10²¹ per cm³ that give the coefficient the carriers' own sign, and leave the Fermi level within 0.5 eV of the gap. At 600 and 900 K it is still rising at one of those limits."]}, "run_times": {"this_property": ["r²SCAN+SOC single point with band energies, 4 runs (44 atoms, 32 k-points): from 38 s (bands at 30 k-points) to 2.0 min (bands at 49 k-points) on 16 vCPUs, summing to 4.1 min.", "Gaussian-process model of a hybrid's correction to the bands, 3 runs: 1 to 2 s each on 4 vCPUs (Intel Xeon), summing to 4 s.", "HSE06+SOC single point with band energies, 3 runs (44 atoms, 9 k-points, light settings): from 3.4 min (bands at 12 k-points) to 4.9 min (bands at 9 k-points) on 32 vCPUs (Intel Xeon), summing to 13 min.", "r²SCAN+SOC single point with band energies, 2 runs (44 atoms, 32 k-points, bands at 73 k-points): 3.4 to 3.8 min each on 16 vCPUs (Intel Xeon).", "BoltzTraP2, band interpolation and Boltzmann transport, 3 runs (44 atoms, 28 bands): from 20 s (195 irreducible k-points) to 33 s (112 irreducible k-points) on 4 vCPUs, summing to 85 s.", "BoltzTraP2, band interpolation and search for valleys (44 atoms, 28 bands, 55 irreducible k-points): 2 s on 4 vCPUs (AMD EPYC).", "Together these used 10 vCPU-hours."]}}